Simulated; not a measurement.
{"material": "amorphous SiO₂/largely crystalline HfO₂ with an oxide layer of Dy, at 3.6×10¹⁴ cations/cm²", "family": "thinner and thicker dipole layers between amorphous silica and largely crystalline hafnia", "design": {"dopant": "Dy", "codopant": null, "share": 50, "cations": 4}, "added_cations_1e14_per_cm2": {"Dy": 3.63}, "method": "Learned potentials made this structure. NEP89 quenched the two films, and PET-MAD relaxed them, and then, with every mass set to 25 u, melted the middle of the stack at 5000 K, held it at 3200 K for 4.5 ps, cooled it to 1400 K in 9 ps and then to 100 K, and relaxed it. r²SCAN in our DFT code at 500 eV (PAW, Γ point, dipole correction) then relaxed it for up to 12 steps, towards 0.12 eV/Å. Atoms tagged 0 stayed where the potentials put them, and those tagged 2 moved as one body. The undoped stacks' and crystalline oxides' values were calculated beforehand in our DFT code, with the same PAW files. A threshold shift is the vacuum step of a blank, which is the same stack with a layer of HfO₂, less this stack's. The learned potential is poor for open 4f shells, so it melted Y in place of Dy, and only the DFT relaxation tells the two apart. There Dy is trivalent, with its 4f electrons held in the core, so their levels are left out of the gap. The blank's layer has as many cations as this one. What HSE06 adds to the blank is taken from a blank with eight. No cell was tested for whether bonds still join the silica to the hafnia.", "check_against_measurements": "At this dose the method failed its check. With La, Al and Y, mean shifts from the blank were 0.165 V off, where predicting no shift gives 0.166, though the three came out in the measured order. From the stack with no layer, which wasn't the check's zero, they were 0.05 V off. The measured values were interpolated or scaled from other doses, and the other elements and quantities are unchecked at this one. Measured with Dy alone, in other stacks: about −0.25 V from a 1 nm cap, of which an unknown share reached the interface (Van Elshocht et al., Journal of Vacuum Science and Technology B 27, 209, 2009).", "limits": "There is no silicon channel, gate metal or fixed charge, and the layer was put at the interface by hand. The potentials have no explicit long-range electrostatics. PET-MAD's energies favour large dipoles more than r²SCAN's do, so it probably exaggerates differences between layers. The slab's free faces can set its gap. The melt's height is fixed by an assumed volume for each oxide, which the added thickness mostly repeats.", "note": "This is one small glass. Its step scatters from glass to glass by 0.6 to 1.2 V, depending on the layer, so only the mean of many is a prediction. A state's shares are as our DFT code divides it among the atoms, and another division would give other shares.", "caution": "Some of these results are doubtful; see the notes after them.", "zero_of_the_shifts": "The blank only adds HfO₂ to HfO₂, which should shift nothing, yet its vacuum step lies 0.21 ± 0.05 V from that of the stack with no layer, for an unknown cause. So the zero of these shifts is unsure by about that much, and those from the blank were mostly more negative than the measured ones. This layer's mean shift is negative from the blank and positive from the stack with no layer, so the calculation doesn't show which way it moves a threshold.", "threshold_shift_of_all_cells_V": {"mean": -0.096, "standard_error": 0.072, "cells": 127, "mean_from_the_stack_with_no_layer": 0.116}, "r2SCAN": {"vacuum_step_hafnia_less_silica_eV": -2.149, "slab_gap_eV": 3.117, "highest_filled_state_shares": {"O": 0.95, "Si": 0.04, "Hf": 0.0, "Dy": 0.01}, "lowest_empty_state_shares": {"O": 0.44, "Si": 0.0, "Hf": 0.52, "Dy": 0.03}, "threshold_shift_V": 0.229, "largest_force_left_eV_per_angstrom": 0.044, "dopants": {"Dy": {"effective_coordination_number": 5.24, "oxygen_bond_angstrom": 2.263, "share_of_its_oxygens_on_Si": 0.5, "share_of_its_oxygens_on_Hf": 0.55}}, "Si_O_Si_bridges": 43, "oxygens_on_one_Si": 10, "O_O_bonds": 0}, "structure_from_the_learned_potentials": {"cell_angstrom": [10.5, 10.5, 28.0], "elements": "O O O O O O O O Si O Si O O O Si O Si O O Si O Si O O Si Si Si O O O Si O O O Si O Si O O O Si O O O O O O O O Si Si Si Si O Si O O O O Si O O Si O Si O Si O O O Si Si Hf O O Hf Hf O O O O Hf O O O O O Hf O Hf O O O O Hf O O Hf O Hf O Hf O O O O O O Hf O O O O Hf Hf Hf O Hf O O Hf O O O Hf O Hf O O O Hf Hf O O Hf O Hf O O O Hf O Hf O Dy Dy Dy O O O O O O Dy", "tags": "0010101011011011001010000001111001010101011010001010001011110011101010112121222212122121111211212112121222112222121121221121221221221121111212111111111111", "positions_angstrom": [[5.346, 7.885, 5.607], [6.791, 5.822, 6.008], [8.519, 9.904, 10.242], [0.037, 2.566, 6.823], [9.391, 7.498, 9.936], [3.437, 4.273, 8.242], [0.64, 6.309, 11.688], [1.665, 0.792, 5.854], [3.075, 0.682, 12.721], [6.264, 0.797, 10.394], [1.586, 2.216, 6.617], [7.346, 5.038, 10.089], [10.406, 3.136, 11.885], [2.336, 8.826, 7.353], [7.746, 0.714, 9.674], [2.046, 3.368, 10.35], [7.77, 0.373, 6.455], [4.191, 5.452, 5.983], [2.999, 7.367, 12.42], [1.474, 7.513, 7.83], [5.717, 3.352, 11.204], [8.383, 5.905, 6.277], [7.542, 0.557, 8.051], [5.347, 9.317, 7.803], [9.937, 8.491, 6.067], [5.214, 8.133, 8.918], [2.143, 9.734, 5.992], [2.291, 3.913, 12.971], [5.296, 8.841, 12.717], [4.254, 8.2, 10.206], [8.937, 2.445, 11.832], [5.153, 6.782, 8.002], [8.458, 3.424, 8.142], [1.757, 1.463, 12.236], [2.932, 2.97, 9.057], [4.372, 1.637, 12.251], [5.375, 6.476, 6.405], [5.908, 0.092, 14.892], [8.534, 5.994, 7.902], [3.175, 9.902, 11.778], [9.028, 3.075, 6.644], [5.992, 5.399, 12.55], [9.999, 5.012, 9.706], [8.937, 9.77, 6.156], [2.579, 1.886, 16.751], [9.098, 7.178, 5.53], [3.725, 9.862, 5.551], [1.899, 6.135, 7.05], [8.569, 1.996, 10.272], [8.52, 4.809, 9.012], [8.066, 8.292, 10.418], [2.922, 4.879, 6.811], [5.168, 9.394, 6.174], [10.449, 7.977, 7.521], [5.975, 9.042, 14.183], [0.84, 8.941, 5.288], [6.738, 8.085, 9.535], [8.029, 3.725, 12.296], [8.693, 1.193, 12.758], [1.491, 3.022, 11.856], [6.382, 10.398, 5.742], [2.355, 1.893, 8.003], [3.972, 8.502, 11.801], [4.178, 2.088, 9.597], [6.844, 4.52, 11.542], [8.192, 1.866, 5.947], [5.169, 1.885, 10.821], [2.261, 3.598, 6.019], [1.414, 7.052, 9.373], [8.988, 4.465, 5.792], [1.355, 7.328, 12.773], [0.098, 6.466, 10.187], [3.876, 2.406, 22.287], [1.27, 7.672, 19.04], [2.587, 4.159, 22.657], [5.332, 7.964, 17.141], [1.21, 4.158, 21.187], [0.088, 9.408, 20.891], [7.868, 5.901, 20.697], [7.862, 9.403, 20.696], [0.71, 8.776, 12.678], [3.872, 9.406, 22.288], [8.611, 1.655, 16.92], [5.341, 5.907, 20.889], [5.026, 7.656, 22.708], [6.487, 4.25, 19.093], [2.614, 9.406, 20.705], [5.194, 4.228, 16.536], [1.333, 9.22, 16.942], [9.129, 4.007, 16.501], [9.803, 0.036, 14.906], [7.832, 7.655, 22.649], [6.982, 0.604, 19.078], [0.282, 3.239, 15.768], [1.209, 7.659, 21.189], [6.578, 7.703, 19.024], [2.581, 0.656, 22.659], [2.592, 9.36, 18.45], [9.097, 7.5, 18.796], [3.878, 5.906, 22.285], [7.975, 8.093, 11.973], [6.461, 4.158, 21.182], [3.146, 0.526, 14.326], [10.273, 7.659, 22.712], [5.028, 4.157, 22.71], [2.584, 7.659, 22.66], [9.063, 6.02, 16.744], [1.293, 6.062, 16.993], [9.121, 9.406, 22.28], [2.618, 5.91, 20.704], [0.09, 2.408, 20.891], [5.337, 9.408, 20.892], [3.935, 5.042, 15.18], [9.123, 2.407, 22.281], [4.336, 1.04, 15.878], [8.037, 10.458, 15.737], [5.024, 0.657, 22.712], [2.964, 2.579, 18.578], [7.831, 0.659, 22.645], [10.271, 0.657, 22.709], [10.496, 7.637, 17.355], [6.851, 9.299, 17.008], [7.834, 4.159, 22.658], [7.615, 9.004, 14.323], [6.454, 0.658, 21.18], [7.865, 2.415, 20.697], [7.943, 9.26, 18.672], [0.093, 5.909, 20.896], [10.275, 4.156, 22.711], [5.101, 2.273, 17.675], [1.208, 0.658, 21.187], [9.122, 5.905, 22.283], [5.196, 8.05, 15.191], [9.346, 9.56, 17.25], [6.457, 7.658, 21.179], [3.711, 7.494, 18.267], [2.471, 5.87, 18.576], [4.155, 9.92, 17.321], [1.793, 0.73, 18.96], [2.616, 2.404, 20.705], [7.724, 5.875, 18.478], [5.338, 2.408, 20.892], [7.253, 2.488, 18.38], [1.577, 4.017, 19.063], [4.51, 3.985, 13.273], [9.278, 9.606, 12.807], [0.493, 0.902, 16.437], [8.893, 3.969, 18.434], [6.128, 6.069, 17.105], [1.115, 6.632, 14.207], [4.989, 2.749, 15.053], [7.154, 3.674, 16.46], [3.768, 4.454, 17.973], [1.746, 4.857, 15.044]]}, "structure_after_r2SCAN": {"cell_angstrom": [10.5, 10.5, 28.0], "elements": "O O O O O O O O Si O Si O O O Si O Si O O Si O Si O O Si Si Si O O O Si O O O Si O Si O O O Si O O O O O O O O Si Si Si Si O Si O O O O Si O O Si O Si O Si O O O Si Si Hf O O Hf Hf O O O O Hf O O O O O Hf O Hf O O O O Hf O O Hf O Hf O Hf O O O O O O Hf O O O O Hf Hf Hf O Hf O O Hf O O O Hf O Hf O O O Hf Hf O O Hf O Hf O O O Hf O Hf O Dy Dy Dy O O O O O O Dy", "tags": "0010101011011011001010000001111001010101011010001010001011110011101010112121222212122121111211212112121222112222121121221121221221221121111212111111111111", "positions_angstrom": [[5.346, 7.885, 5.607], [6.791, 5.822, 6.008], [8.508, 9.887, 10.253], [0.037, 2.566, 6.823], [9.394, 7.497, 9.912], [3.437, 4.273, 8.242], [0.604, 6.276, 11.683], [1.665, 0.792, 5.854], [2.994, 0.597, 12.609], [6.226, 0.717, 10.376], [1.586, 2.216, 6.617], [7.334, 5.004, 10.09], [10.356, 3.093, 11.862], [2.336, 8.826, 7.353], [7.717, 0.684, 9.672], [2.007, 3.356, 10.32], [7.77, 0.373, 6.455], [4.191, 5.452, 5.983], [2.947, 7.315, 12.397], [1.474, 7.513, 7.83], [5.755, 3.254, 11.242], [8.383, 5.905, 6.277], [7.542, 0.557, 8.051], [5.347, 9.317, 7.803], [9.937, 8.491, 6.067], [5.214, 8.133, 8.918], [2.143, 9.734, 5.992], [2.239, 3.815, 12.925], [5.238, 8.786, 12.614], [4.209, 8.117, 10.16], [8.878, 2.424, 11.838], [5.153, 6.782, 8.002], [8.458, 3.424, 8.142], [1.684, 1.386, 12.119], [2.932, 2.97, 9.057], [4.301, 1.566, 12.202], [5.375, 6.476, 6.405], [5.796, -0.057, 14.824], [8.534, 5.994, 7.902], [3.107, 9.832, 11.653], [9.028, 3.075, 6.644], [5.912, 5.35, 12.519], [9.996, 5.004, 9.701], [8.937, 9.77, 6.156], [2.421, 1.681, 16.641], [9.098, 7.178, 5.53], [3.725, 9.862, 5.551], [1.899, 6.135, 7.05], [8.5, 1.98, 10.284], [8.52, 4.809, 9.012], [8.063, 8.268, 10.398], [2.922, 4.879, 6.811], [5.168, 9.394, 6.174], [10.449, 7.977, 7.521], [5.892, 8.911, 14.087], [0.84, 8.941, 5.288], [6.727, 8.092, 9.533], [8.018, 3.733, 12.313], [8.617, 1.181, 12.776], [1.434, 2.957, 11.792], [6.382, 10.398, 5.742], [2.355, 1.893, 8.003], [3.901, 8.433, 11.732], [4.189, 2.109, 9.586], [6.82, 4.492, 11.542], [8.192, 1.866, 5.947], [5.155, 1.826, 10.809], [2.261, 3.598, 6.019], [1.408, 7.052, 9.376], [8.988, 4.465, 5.792], [1.316, 7.276, 12.779], [0.094, 6.458, 10.174], [3.677, 2.164, 22.15], [1.078, 7.438, 18.909], [2.388, 3.917, 22.52], [5.164, 7.758, 16.997], [1.012, 3.916, 21.05], [-0.111, 9.166, 20.753], [7.669, 5.659, 20.559], [7.664, 9.161, 20.558], [0.678, 8.729, 12.702], [3.674, 9.164, 22.15], [8.523, 1.48, 16.872], [5.142, 5.665, 20.752], [4.828, 7.414, 22.571], [6.285, 4.024, 18.95], [2.416, 9.164, 20.567], [5.049, 4.032, 16.481], [1.164, 8.979, 16.813], [8.979, 3.762, 16.386], [9.688, -0.123, 14.863], [7.634, 7.412, 22.511], [6.804, 0.369, 18.946], [0.156, 3.044, 15.682], [1.011, 7.417, 21.052], [6.382, 7.48, 18.897], [2.383, 0.414, 22.521], [2.419, 9.113, 18.301], [8.914, 7.265, 18.65], [3.679, 5.664, 22.148], [7.969, 8.028, 11.944], [6.263, 3.915, 21.045], [3.04, 0.38, 14.203], [10.074, 7.416, 22.575], [4.83, 3.914, 22.572], [2.386, 7.417, 22.523], [8.883, 5.778, 16.614], [1.097, 5.822, 16.886], [8.922, 9.164, 22.142], [2.419, 5.668, 20.566], [-0.108, 2.166, 20.754], [5.138, 9.166, 20.755], [3.806, 4.884, 15.14], [8.924, 2.165, 22.143], [4.189, 0.868, 15.772], [7.919, 10.284, 15.671], [4.825, 0.415, 22.574], [2.811, 2.356, 18.459], [7.632, 0.417, 22.507], [10.072, 0.415, 22.571], [10.322, 7.407, 17.212], [6.699, 9.075, 16.886], [7.635, 3.917, 22.52], [7.53, 8.887, 14.24], [6.255, 0.416, 21.042], [7.666, 2.173, 20.559], [7.764, 9.02, 18.55], [-0.105, 5.667, 20.758], [10.077, 3.913, 22.573], [4.924, 2.044, 17.582], [1.009, 0.416, 21.05], [8.924, 5.663, 22.145], [5.103, 7.882, 15.048], [9.195, 9.382, 17.179], [6.258, 7.416, 21.041], [3.522, 7.256, 18.098], [2.282, 5.641, 18.449], [3.988, 9.698, 17.197], [1.575, 0.486, 18.813], [2.417, 2.162, 20.568], [7.562, 5.645, 18.33], [5.14, 2.166, 20.754], [7.102, 2.264, 18.278], [1.398, 3.782, 18.935], [4.45, 3.897, 13.22], [9.241, 9.574, 12.761], [0.338, 0.717, 16.443], [8.715, 3.777, 18.331], [5.98, 5.864, 16.969], [1.091, 6.544, 14.2], [4.842, 2.584, 14.969], [6.997, 3.419, 16.37], [3.594, 4.231, 17.888], [1.628, 4.686, 14.952]]}, "notes_on_the_results": {"known_limit": "Where our DFT code holds a lanthanide's 4f shell in the core, it uses pslibrary's PAW files with an added f projector. That projector was set by agreement with VASP, so a repeat in VASP isn't wholly independent. "}, "run_times": ["melt and quench of 2 cells with the learned potential PET-MAD, 64 runs (154 atoms): 2,453 to 8,651 s each on 4 vCPUs (AMD EPYC, Intel Xeon).", "r²SCAN relaxation in our DFT code, 128 runs (154 atoms): 119 to 1,497 s each on 16 vCPUs (AMD EPYC, Intel Xeon).", "HSE06 single point in our DFT code, 4 runs (154 atoms): 420 to 805 s each on 16 vCPUs (AMD EPYC, Intel Xeon)."]}